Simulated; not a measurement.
{"formula": "AgAsTeO6", "space_group": "P-31c", "property": "point defect", "of": {"defect": "Sb on Te's site"}, "method": {"name": "r²SCAN supercell at one k-point, searched from several starting structures in PBEsol, corrected for its size, and set against HSE06's band edges", "program": "VASP 6.6.1, with our DFT code for the band edges and the permittivity, and pydefect 0.10.1 for the correction", "known_error": "Twenty-four acceptors' levels were 0.26 eV from measured ones on average, and mostly too deep; formation energies were 0.5 eV off for Schottky and Frenkel pairs, nearly all in halides, and a like calculation of neutral oxygen vacancies was 0.8 eV off."}, "notes": ["Charges from +1 to −1 were calculated, in a supercell of 72 atoms whose images lie 10.0 Å apart. There, at one mean-value k-point, away from Γ, VASP relaxed eight defect structures with PBEsol, and then, with r²SCAN, the best at each charge that the defect held. A relaxation stops, often at its first step in the second functional, once it is predicted to gain under 4 meV more in the first or 8 meV in the second, and that gain is counted. One that runs out of steps may have up to 50 meV left. The size correction (after Kumagai and Oba) uses a static permittivity of 6.1 to 10.9 by axis.", "Only the nearest neighbours are listed, so longer bonds may be left out.", "The remaining notes are on the crystal's structure and ground state.", "r²SCAN puts Cu's and Ag's filled d levels too high, so such a compound's gap is typically 0.8 to 1.5 eV too narrow, and can close."], "caution": "Some of these results are doubtful; see the notes after them.", "structure": {"cell": {"a": 5.023, "c": 10.606}, "sites": [["Ag", "2b", 0, 0, 0], ["As", "2c", "1/3", "2/3", 0.25], ["Te", "2d", "2/3", "1/3", 0.25], ["O", "12i", 0.0135, 0.3848, 0.1504]], "relaxed_in": "r²SCAN", "starting_structure": "a calculated one from the Alexandria database"}, "values": {"host_band_gap_eV": 2.11, "stable_charges": [0, -1], "further_charges_may_be_stable": true, "transition_levels": [{"charges": "0/-1", "above_valence_band_eV": null, "below_conduction_band_eV": null}], "formation_energy_with_fermi_level_at_valence_band_top_eV": {"0": null, "-1": 1.79}, "formation_energy_with_fermi_level_in_mid_gap_eV": 0.74, "growth_for_these_energies": {"chemical_potentials_from_elements_at_0_K_eV": {"Sb": -3.36, "Te": -1.65}, "in_equilibrium_with": ["solid TeO₂ from the Materials Project", "solid Ag₃AsO₄ from the Materials Project", "solid SbO(AsO₄) from the Materials Project", "solid As₂Te₃O₁₁ from the Materials Project"]}}, "ground_state": {"method": "r²SCAN", "program": "our DFT code", "energy_above_hull_meV_per_atom": 0, "magnetic_order": "none"}, "notes_on_the_results": {"notes": ["Aligned by the mean electrostatic potential, HSE06's valence-band top lies 0.94 eV below r²SCAN's, and its conduction-band bottom 0.41 eV above r²SCAN's, whose gap is 0.76 eV with the supercell's settings. These values leave out spin–orbit coupling, which narrows the ground state's gap by 0.05 eV. Unless it is said below, a deep level stays put while those edges move, so its depth changes by that edge's shift.", "The level (0/−1) isn't settled: at a charge of 0, no state was found that holds its hole, but with a calculated band mass of 1.8 free-electron masses that would be bound too tightly for a hydrogen-like model. It isn't known whether the defect can turn positive.", "At a charge of −1, it has 6 O at 1.98 Å, where Te had 6 O at 1.94 Å.", "By these energies the crystal can't form from O₂ at 1000 K and 1 bar (−1.10 eV for O), so the growth that needs the least of that gas is taken, whether or not it is the best.", "These further numbers aren't settled. With a calculated band mass of 1.8 free-electron masses, a hydrogen-like model would bind the hole at a charge of 0 by roughly 0.31 eV, though it doesn't hold for so tight an orbit.", "These numbers aren't settled, and are only for information. With the Fermi level at the valence-band top, the formation energy came out at 1.54 eV or less at a charge of 0. A bound isn't a run's energy, but that of the next charge with a weakly bound carrier added.", "With the Fermi level less than 0.32 eV below the conduction-band bottom its energy is below zero, so it would form until it had pushed the Fermi level back."]}, "run_times": {"this_property": ["Our DFT code, r²SCAN single point (18 atoms, 48 k-points): 11 s on 4 vCPUs (Intel Xeon).", "Our DFT code, HSE06 single point with band energies (18 atoms, 75 k-points, bands at 3 k-points): 97 s on 16 vCPUs (Intel Xeon).", "Our DFT code, r²SCAN single point with band energies (18 atoms, 108 k-points, bands at 4 k-points): 17 s on 4 vCPUs (Intel Xeon).", "Our DFT code, r²SCAN DFPT Γ-point phonons, permittivity and Born charges with their ground state (18 atoms, 108 k-points, further k-points of its own for the field's response): 1.8 min on 16 vCPUs (Intel Xeon).", "pydefect, finite-size charge corrections, 8 runs: 2 to 3 s each on 4 vCPUs (AMD EPYC), summing to 19 s.", "Its runs, timed or not, include those on the perfect crystal, and any on an element, but not those behind its hull of competing phases."]}}